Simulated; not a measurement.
{"series": "Guests as interstitials at the (101) twin boundary of TiSi2 (C54)", "what_changes": "the guest", "about": "These values are gathered from the members' own records, and the series may have further members that aren't given here. A pair of members is compared in the methods that have both. The methods disagree on it if two put it in opposite orders, each by more than any stated margin, and it's otherwise too close to tell if one is within that margin. Signs are counted likewise. A percentage is null where the mean size is within the margin. Agreement between methods doesn't show that they're right.", "quantities": [{"quantity": "segregation energy, in eV: the guest's lowest form at the boundary less its lowest in the bulk, so negative where it's bound", "methods_and_checks": ["r²SCAN relaxations, from a learned potential's search, with the other methods as single points on those structures, scaled to their own lattices. They're at 0 K, with one guest in a small periodic cell. A guest is kept to its named sort of site, in the bulk too, though it may prefer another. In our tests on 6 cases in conducting compounds, twice the area moved the lowest segregation energy by 0.03 eV on average (3% of the mean size, and at most 0.05 eV), and the change in the work of separation by 0.02 eV on average (2% of the mean size, and at most 0.03 eV). Harder searches on other potentials found a form over 0.05 eV lower, in the bulk or at the boundary, in 1 of 20 random cases, and on the faces in 1 of 20. The wider cells were of NiAl, RuAl and TiN, the searches were in those, ZrN and TaN, and neither had a silicide or an antisite. An added guest in a conducting compound has many forms. Too few measurements could be compared to pass or fail our segregation energies in conducting compounds. Against the only one, a loosely measured free energy in NiAl, r²SCAN bound the guest too strongly, by 438% of the measured size."], "members": [{"member": "H as an interstitial", "r²SCAN": 0.1, "PBEsol": 0.1, "RPBE": 0.08}, {"member": "B as an interstitial", "r²SCAN": 0.22, "PBEsol": 0.22, "RPBE": 0.18}, {"member": "C as an interstitial", "r²SCAN": -1.05, "PBEsol": -0.94, "RPBE": -1.0}, {"member": "N as an interstitial", "r²SCAN": -0.46, "PBEsol": -0.54, "RPBE": -0.38}, {"member": "O as an interstitial", "r²SCAN": -0.46, "PBEsol": -0.37, "RPBE": -0.39}, {"member": "F as an interstitial", "r²SCAN": -0.33, "PBEsol": -0.25, "RPBE": -0.3}], "agreement": {"margin": 0.05, "all methods": {"on_each_member's_sign": {"agree": 6, "disagree": 0}, "on_each_pair's_order": {"agree": 14, "disagree": 0, "too_close_to_tell": 1}}, "PBEsol against r²SCAN": {"on_each_member's_sign": {"agree": 6, "disagree": 0}, "on_each_pair's_order": {"agree": 14, "disagree": 0, "too_close_to_tell": 1}, "mean_difference": 0.0333, "mean_absolute_difference_as_percent_of_the_mean_size": 13.7, "mean_absolute_difference_in_changes_between_members_as_percent_of_their_mean_size": 15.9}, "RPBE against r²SCAN": {"on_each_member's_sign": {"agree": 6, "disagree": 0}, "on_each_pair's_order": {"agree": 14, "disagree": 0, "too_close_to_tell": 1}, "mean_difference": 0.0283, "mean_absolute_difference_as_percent_of_the_mean_size": 11.1, "mean_absolute_difference_in_changes_between_members_as_percent_of_their_mean_size": 10.9}}}, {"quantity": "change in the ideal work of separation, in eV for each guest, when the boundary is parted into two free faces, with the guest in its lowest form on or just under either face", "methods_and_checks": ["r²SCAN relaxations, from a learned potential's search, with the other methods as single points on those structures, scaled to their own lattices. They're at 0 K, with one guest in a small periodic cell. A guest is kept to its named sort of site, in the bulk too, though it may prefer another. In our tests on 6 cases in conducting compounds, twice the area moved the lowest segregation energy by 0.03 eV on average (3% of the mean size, and at most 0.05 eV), and the change in the work of separation by 0.02 eV on average (2% of the mean size, and at most 0.03 eV). Harder searches on other potentials found a form over 0.05 eV lower, in the bulk or at the boundary, in 1 of 20 random cases, and on the faces in 1 of 20. The wider cells were of NiAl, RuAl and TiN, the searches were in those, ZrN and TaN, and neither had a silicide or an antisite. An added guest in a conducting compound has many forms. Too few measurements could be compared to pass or fail our changes to cohesion in conducting compounds. r²SCAN had the right sign for 0 of 2 guests that mechanical tests find to strengthen NiAl's boundaries, or for 2 of 2 with the guest left where the cut finds it. No other compound was checked."], "members": [{"member": "H as an interstitial", "note": "The host's moves on the faces count from a stored cell, which moves by up to 0.6 Å with no guest. In r²SCAN, on the faces, the cell without the guest is magnetic, which may be an artefact.", "r²SCAN": -1.07, "PBEsol": -0.96, "RPBE": -1.03}, {"member": "B as an interstitial", "note": "The host's moves on the faces count from a stored cell, which moves by up to 0.6 Å with no guest. A form that counts on the faces moves three or more of the host's atoms by over 0.6 Å in this narrow cell, so its energy may depend on the coverage. In r²SCAN, on the faces, the cell without the guest is magnetic, which may be an artefact.", "r²SCAN": -1.34, "PBEsol": -1.27, "RPBE": -1.29}, {"member": "C as an interstitial", "note": "The host's moves on the faces count from a stored cell, which moves by up to 0.6 Å with no guest. In r²SCAN, on the faces, the cell without the guest is magnetic, which may be an artefact.", "r²SCAN": -1.26, "PBEsol": -1.26, "RPBE": -1.22}, {"member": "N as an interstitial", "note": "The host's moves on the faces count from a stored cell, which moves by up to 0.6 Å with no guest. In r²SCAN, on the faces, the cell without the guest is magnetic, which may be an artefact.", "r²SCAN": -2.04, "PBEsol": -1.84, "RPBE": -2.04}, {"member": "O as an interstitial", "note": "The host's moves on the faces count from a stored cell, which moves by up to 0.6 Å with no guest. In r²SCAN, on the faces, the cell without the guest is magnetic, which may be an artefact.", "r²SCAN": -2.83, "PBEsol": -2.79, "RPBE": -2.87}, {"member": "F as an interstitial", "note": "The host's moves on the faces count from a stored cell, which moves by up to 0.6 Å with no guest. In r²SCAN, on the faces, the cell without the guest is magnetic, which may be an artefact.", "r²SCAN": -4.18, "PBEsol": -4.32, "RPBE": -4.26}], "agreement": {"margin": 0.05, "all methods": {"on_each_member's_sign": {"agree": 6, "disagree": 0}, "on_each_pair's_order": {"agree": 14, "disagree": 0, "too_close_to_tell": 1}}, "PBEsol against r²SCAN": {"on_each_member's_sign": {"agree": 6, "disagree": 0}, "on_each_pair's_order": {"agree": 14, "disagree": 0, "too_close_to_tell": 1}, "mean_difference": 0.0467, "mean_absolute_difference_as_percent_of_the_mean_size": 4.4, "mean_absolute_difference_in_changes_between_members_as_percent_of_their_mean_size": 9.8}, "RPBE against r²SCAN": {"on_each_member's_sign": {"agree": 6, "disagree": 0}, "on_each_pair's_order": {"agree": 15, "disagree": 0}, "mean_difference": 0.00167, "mean_absolute_difference_as_percent_of_the_mean_size": 2.0, "mean_absolute_difference_in_changes_between_members_as_percent_of_their_mean_size": 4.4}}}]}